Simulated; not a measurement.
{"formula": "NaMn(SCN)3·3H2O", "space_group": "P-3", "property": "magnetic ground state among collinear orders", "method": {"name": "r²SCAN+rVV10", "program": "dft", "known_error": "On insulators without a U in our tests, it told rightly whether a magnet has a net moment or is an antiferromagnet in 124 of 135, missed measured ordered moments by 0.4 μB on average, and gave an order to 9 of 22 that really have none. Its competing phases and elements may have used one too. Put on one zero, their energies agreed within 0.13 meV per atom in nine of ten, but about one magnetic run in fifty ended in another state."}, "notes": ["The moments are spins alone, and a site's is that within a sphere whose radius is about 0.4 of its atom's shortest bond.", "Without a U, the gap in r²SCAN+rVV10 of a compound with moments on an open d shell can be several times too narrow."], "caution": "Some of these results are doubtful; see the notes after them.", "values": {"magnetic_order": "antiferromagnetic", "kind_of_order_is_decided_in_this_method": true, "net_moment_μB_per_formula_unit": 0.0, "site_moments_μB": {"Mn": [4.04, -4.04]}, "list_of_orders": [{"order": "the ground state's order (spins opposed in all of the Mn–Mn pairs at 5.76 Å and none at 6.16 Å)", "energy_meV_per_magnetic_atom": -26}, {"order": "spins opposed in all of the Mn–Mn pairs at 5.76 Å and all at 6.16 Å", "energy_meV_per_magnetic_atom": -26}, {"order": "spins opposed in 2/3 of the Mn–Mn pairs at 5.76 Å and none at 6.16 Å", "energy_meV_per_magnetic_atom": -17.7}, {"order": "spins opposed in 2/3 of the Mn–Mn pairs at 5.76 Å and all at 6.16 Å", "energy_meV_per_magnetic_atom": -17.5}, {"order": "parallel spins", "energy_meV_per_magnetic_atom": 0}]}, "structure": {"cell": {"a": 9.952, "c": 6.155}, "sites": [["Na", "1a", 0, 0, 0], ["Na", "1b", 0, 0, 0.5], ["Mn", "2d", "1/3", "2/3", 0.0311], ["C", "6g", 0.0248, 0.4166, 0.782], ["O", "6g", 0.0214, 0.8306, 0.7582], ["N", "6g", 0.147, 0.4835, 0.8665], ["H", "6g", 0.0718, 0.2706, 0.2579], ["H", "6g", 0.1064, 0.8099, 0.7719], ["S", "6g", 0.1432, 0.678, 0.3369]], "relaxed_in": "r²SCAN+rVV10", "starting_structure": "a measured one from the Crystallography Open Database"}, "ground_state": {"method": "r²SCAN+rVV10", "program": "dft", "energy_above_hull_meV_per_atom": 151}, "notes_on_the_results": {"notes": ["By their coarse meshes of k-points, the list's energies can be several meV off.", "Its volume ends 6% smaller than in the measured structure from which it began. The calculation leaves out thermal and zero-point expansion.", "Spins are opposed in all of the Mn–Mn pairs at 5.76 Å and in none at 6.15 Å. The spins form alternating (100) layers, 2.9 to 5.7 Å apart.", "This is the lowest state found from eight collinear starts. The list's distances and energies, per Mn, are from rougher runs with fewer k-points, on the structure relaxed from parallel spins. With the two compared states relaxed and with the full k-points, this state lies 27 meV per Mn below parallel spins. The list leaves out further states, from −9.0 up."]}}